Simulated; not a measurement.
{"formula": "CaO", "space_group": "Fm-3m", "property": "the gap and the moments in HISS, a hybrid with two range separations", "method": {"name": "a middle-range hybrid, starting from the crystal as relaxed in r²SCAN", "program": "dft", "run_in": "HISS", "in_general": "HISS has exact exchange only at middle range (Lucero et al., 2012). Spin–orbit coupling and zero-point motion are left out. Allowing for those, in our tests it usually beat HSE06 in main-group semiconductors above 1.5 eV (tetrahedral ones mostly within 0.3), copper and silver halides, and wide-gap ionic crystals, though there it stays too narrow. Narrower gaps were too wide, and transition-metal oxides' by up to 3 eV. The DFT code gives the levels and the moments, and our own scripts find the band edges among them.", "caveats": ["The authors of HISS fitted its three parameters partly to the band gaps of a small set of solids, and this crystal may have been among them."]}, "notes": ["The DFT code calculated the crystal as relaxed in r²SCAN, with no atom moved, in HISS, which has exact exchange only at middle range, on PBE: at most 36%, where two electrons are 0.8 Å apart, and none where they meet or are far apart."], "values": {"band_gap_by_HISS_in_eV": 6.19, "excess_of_the_least_direct_gap_over_the_band_gap_by_HISS_in_eV": 0.44}, "structure": {"cell": {"a": 4.795}, "sites": [["Ca", "4a", 0, 0, 0], ["O", "4b", 0.5, 0.5, 0.5]], "relaxed_in": "r²SCAN", "starting_structure": "a measured one from the Crystallography Open Database"}, "notes_on_the_results": {"notes": ["Band gap (HISS): 6.19 eV, indirect, from Γ to X. The least direct gap is 6.64 eV, at X. r²SCAN's own gap is 4.20 eV, and its least direct gap is 4.57 eV."]}, "run_times": {"this_calculation": ["HISS single point (2 atoms, 6×6×6 k-mesh): 3 s on 16 vCPUs (Intel Xeon)."]}}